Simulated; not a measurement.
{"what": "The least recoil energy that knocks H off a surface, as in sputtering and in the ion step of plasma atomic layer etching", "surface": "hydroxylated monoclinic ZrO₂(001), with 7.5 bridging OH per nm²", "kick": "It's given to the H atom, along the outward normal.", "series": "Other records change the material, its ending, the modifier, its coverage, the kicked atoms or the angle.", "method": "Born–Oppenheimer molecular dynamics in plane-wave PAW DFT, with r²SCAN in VASP, a cutoff of 400 eV and no dipole correction. It has Γ alone, Gaussian smearing of 0.08 eV, whose free energy it follows, and the PAW files H, O and Zr_sv.", "search": "The kicked atoms are given one common velocity, and the rest start still, at 0 K. Velocity Verlet moves them on VASP's forces, with no thermostat and a time step that keeps each move under about 0.1 Å. As bonds stretch, the electrons are solved again from spin-polarised starts, and a lower state is taken. A trial near the threshold then goes back to about where that state became the lower. The energy that it still gains is added to the outward motion of the kicked atoms and their ligands. A trial ends once the leading atom has turned back, or has come clear, with whatever it carries, by 2.5 Å more than the covalent radii's sum and at least 4 Å, or by 0.8 Å less once it's over the whole slab and pulled by under 0.2 eV/Å. One that does neither in 1.6 ps or 700 steps, or that nears the slab's next image, counts as not leaving. One that is clear counts as leaving if it has energy to spare. That is its kinetic energy along the normal, less the binding that remains and the numerical drift of the total energy, of which a hot molecule, or one with atoms that weren't kicked, is charged only its rise's share. The binding comes from the slab and the fragment calculated apart, each neutral and as it stands. Kicks are tried until one that takes it off and one that doesn't lie within 6%. That assumes that a stronger kick never does less, which can fail where the atom runs into others or can take them with it. Where that seemed likely, a weaker kick was tried too.", "limits": "This is one site and one direction, and counts only the first flight. What leaves is taken to be neutral, and the electrons stay in their lowest state that was found. Their total spin is free to change, which a real flight may be too quick for, and would then cost more. There are no vibrations, which would spread the threshold, and no spin–orbit coupling, which would lower it for a heavy open-shell atom. It isn't the ion energy at which sputtering begins, since an ion passes on only part of its energy, and that has to be turned outwards.", "check_against_measurements": "Three thresholds in r²SCAN were checked against electron-beam damage. A threshold's largest part is the energy to free an atom, which was checked by 24 elements' cohesive energies, without zero-point or spin–orbit terms. In r²SCAN those are a mean of 0.36 eV (6%) off, and the differences between elements 0.51 eV (25%), of which 94% have the right sign. The three thresholds meet the marks that were set beforehand, and those differences miss theirs, of 20%. Neither check has a surface of this sort, so it's unchecked.", "slab": "Zr₃₂H₁₆O₇₂, over 107 Å². The slab was cut from the bulk crystal, with 4 trilayers, of which the lowest is held. Water was split on it, at places that were sought with the learned potential PET-MAD and ranked in r²SCAN+rVV10. Its back has the same ending, which is held too. Its lattice is r²SCAN+rVV10's, from our DFT code. Its free atoms were relaxed in r²SCAN in VASP, to a largest force of 0.02 eV/Å.", "threshold_in_r²SCAN": {"eV": 6.37, "between_eV": [6.346, 6.695], "found": "where the spare energy vanishes, by interpolation", "the_H_leaves_just_above_it_as": "H", "ratio_to_the_frozen_removal_energy": 1.24, "note": "After a kick of 6.346 eV, H comes clear, but too slowly along the normal to get away. It then still has 1.0 eV of sideways motion, and wasn't followed further, so it might bounce off, and a kick under this threshold remove it in the end."}, "the_kicked_atoms": {"about": "In r²SCAN, before the kick. Bonds are judged by distance, up to 1.25 times the covalent radii's sum, but none is counted between a compound's cations, and only one for an H on a non-metal. Bader's charges scatter by about 0.1 e between like atoms.", "kicked_mass_Da": 1.0, "depth_of_the_H_under_the_highest_atom_Å": 0.0, "bonds_to_the_rest_Å": {"H–O": [0.96]}, "Bader_charges_e": {"the_kicked_H": 0.65, "mean_of_the_atoms_that_hold_it": {"O": -1.32}}, "the_slab's_gap_on_these_k_points_eV": 4.41}, "frozen_removal_energy": {"about": "The energy to take the kicked atoms far away with every atom frozen, theirs and the slab's, as single points on the r²SCAN structure. The slab and the free atoms are each neutral, and each the lowest that a few starting spins led to. The other methods start from r²SCAN's electronic states, and only rVV10 has long-range dispersion. Nothing relaxes, so it's more than a desorption energy.", "eV": {"r²SCAN": 5.12, "r²SCAN+rVV10": 5.15, "PBEsol": 5.33, "RPBE": 4.87, "HSE06": 5.18}, "the_methods": "agree that it costs energy", "spread_eV": 0.47, "spread_%_of_r²SCAN's": 9.1, "moments_in_r²SCAN_μB": {"free H": 1, "the slab that is left": 1.0}}, "trials_in_r²SCAN": [{"kick_eV": 6.346, "outcome": "H comes clear, but would fall back", "after_fs": 32, "steps_calculated": 64, "highest_rise_Å": 2.28, "kinetic_energy_along_the_normal_eV": 0.02, "binding_that_remains_eV": 0.02, "spare_eV": -0.03, "gained_by_changes_of_spin_state_eV": 0.02, "drift_of_the_total_energy_%_of_the_kick": 0.4}, {"kick_eV": 6.695, "outcome": "H leaves", "after_fs": 18, "steps_calculated": 44, "highest_rise_Å": 2.68, "kinetic_energy_along_the_normal_eV": 0.46, "binding_that_remains_eV": 0.02, "spare_eV": 0.42, "gained_by_changes_of_spin_state_eV": 0.03, "drift_of_the_total_energy_%_of_the_kick": 0.2}, {"kick_eV": 7.472, "outcome": "H leaves", "after_fs": 13, "steps_calculated": 39, "highest_rise_Å": 2.81, "kinetic_energy_along_the_normal_eV": 1.58, "binding_that_remains_eV": 0.01, "spare_eV": 1.58, "gained_by_changes_of_spin_state_eV": 0.01, "drift_of_the_total_energy_%_of_the_kick": -0.2}], "the_slowest_flight_that_left": {"about": "In r²SCAN, after the kick of 6.695 eV. The rise, the kinetic energy and the pull are along the normal, for the centre of mass of the kicked atoms with any ligands that hung on them, less any that have broken away. Their moment is that within the PAW spheres, which hold only part of it.", "columns": ["fs", "rise_Å", "kinetic_energy_eV", "the_cell's_potential_energy_eV", "pull_back_eV_per_Å", "moment_μB"], "rows": [[1.56, 0.53, 5.07, 1.52, 5.02, 0.0], [3.48, 1.04, 2.47, 3.68, 4.85, 0.0], [6.55, 1.54, 0.79, 4.96, 1.74, 0.29], [11.37, 2.05, 0.5, 5.14, 0.13, 0.37], [16.3, 2.52, 0.47, 5.2, 0.05, 0.38]], "hardest_pull_eV_per_Å": 5.29, "at_a_rise_of_Å": 0.71, "as_H_comes_clear": {"angle_from_the_normal_deg": 55, "kinetic_energy_of_its_sideways_motion_eV": 0.93, "kinetic_energy_of_the_slab_eV": 0.1, "largest_move_of_an_atom_of_the_slab_Å": 0.19}}, "least_energy_of_a_particle_that_could_give_the_kick": {"about": "By the kinematics of one elastic head-on collision, from the r²SCAN threshold. They hold only for one direct hit from behind the atom, as by an electron that has crossed a thin foil, and aren't thresholds for a plasma's ions.", "an_ion_eV": {"He": 9.91, "Ne": 35.1, "Ar": 66.3, "Kr": 136.0, "Xe": 211.0}, "an_electron_keV": 2.92}, "tests_of_the_method": {"The frozen removal energy in r²SCAN on a shifted 2×2 mesh": {"eV": 5.13, "difference_eV": 0.01, "difference_%": 0.2}, "The whole search in PBEsol, on the slab relaxed in it at the same lattice": {"eV": 6.36, "difference_eV": -0.01, "difference_%": -0.2, "between_eV": [6.189, 6.529], "note": "The kicks that were tried don't resolve this difference."}, "The whole search in RPBE, on the slab relaxed in it at the same lattice": {"eV": 6.14, "difference_eV": -0.23, "difference_%": -3.6, "between_eV": [6.014, 6.266]}}, "structure": {"about": "In Å, with atoms counted from 0.", "cell": [[10.255, 0.0, 0.0], [0.0, 10.464, 0.0], [0.0, 0.0, 25.5]], "symbols": ["H", "H", "H", "H", "O", "O", "O", "O", "H", "H", "H", "H", "O", "O", "O", "O", "O", "O", "O", "O", "Zr", "Zr", "Zr", "Zr", "Zr", "Zr", "Zr", "Zr", "O", "O", "O", "O", "O", "O", "O", "O", "O", "O", "O", "O", "O", "O", "O", "O", "Zr", "Zr", "Zr", "Zr", "Zr", "Zr", "Zr", "Zr", "O", "O", "O", "O", "O", "O", "O", "O", "O", "O", "O", "O", "O", "O", "O", "O", "Zr", "Zr", "Zr", "Zr", "Zr", "Zr", "Zr", "Zr", "O", "O", "O", "O", "O", "O", "O", "O", "O", "O", "O", "O", "O", "O", "O", "O", "Zr", "Zr", "Zr", "Zr", "Zr", "Zr", "Zr", "Zr", "O", "O", "O", "O", "O", "O", "O", "O", "H", "H", "H", "H", "O", "O", "O", "O", "H", "H", "H", "H"], "positions": [[3.344, 7.197, 2.0], [8.471, 1.965, 2.001], [3.344, 1.965, 2.001], [8.47, 7.197, 2.002], [3.894, 6.554, 2.456], [3.894, 1.322, 2.456], [9.021, 6.554, 2.456], [9.021, 1.323, 2.457], [0.603, 0.282, 2.557], [5.73, 5.51, 2.561], [0.602, 5.511, 2.561], [5.73, 0.278, 2.562], [9.477, 9.136, 2.783], [4.349, 9.136, 2.783], [4.349, 3.903, 2.783], [9.478, 3.904, 2.783], [1.222, 0.825, 3.076], [1.222, 6.057, 3.077], [6.349, 6.056, 3.077], [6.349, 0.824, 3.078], [3.026, 10.246, 3.702], [3.026, 5.014, 3.702], [8.154, 10.246, 3.702], [8.153, 5.014, 3.702], [5.122, 7.667, 3.93], [10.249, 7.667, 3.93], [5.121, 2.435, 3.93], [10.249, 2.435, 3.93], [6.868, 3.492, 4.246], [6.868, 8.724, 4.246], [1.74, 8.725, 4.247], [1.74, 3.493, 4.247], [3.649, 6.476, 5.036], [3.649, 1.244, 5.036], [8.777, 6.476, 5.036], [8.777, 1.244, 5.037], [4.068, 9.157, 5.346], [4.068, 3.925, 5.346], [9.196, 9.157, 5.346], [9.196, 3.925, 5.346], [5.99, 6.868, 5.849], [0.862, 1.636, 5.848], [0.862, 6.868, 5.849], [5.989, 1.636, 5.849], [2.496, 8.031, 6.249], [2.496, 2.798, 6.249], [7.624, 8.03, 6.249], [7.624, 2.798, 6.25], [4.76, 5.456, 6.685], [4.76, 0.224, 6.684], [9.887, 5.456, 6.685], [9.887, 0.224, 6.685], [6.44, 9.511, 7.01], [6.44, 4.279, 7.01], [1.312, 9.511, 7.01], [1.312, 4.279, 7.01], [3.188, 1.335, 7.637], [3.188, 6.567, 7.637], [8.316, 6.567, 7.638], [8.316, 1.335, 7.638], [3.659, 9.109, 7.945], [3.659, 3.877, 7.945], [8.787, 3.877, 7.945], [8.787, 9.109, 7.945], [0.406, 6.166, 8.579], [0.406, 0.934, 8.579], [5.533, 6.166, 8.579], [5.533, 0.934, 8.579], [2.091, 10.225, 8.898], [2.091, 4.993, 8.898], [7.219, 10.225, 8.898], [7.219, 4.993, 8.898], [4.347, 7.654, 9.335], [4.347, 2.422, 9.335], [9.475, 7.654, 9.336], [9.475, 2.422, 9.336], [5.999, 8.796, 9.722], [0.871, 3.564, 9.723], [5.999, 3.564, 9.722], [0.871, 8.796, 9.723], [2.77, 6.527, 10.247], [2.77, 1.295, 10.247], [7.898, 6.527, 10.247], [7.898, 1.295, 10.247], [3.211, 9.212, 10.536], [3.211, 3.98, 10.536], [8.338, 9.212, 10.536], [8.338, 3.98, 10.536], [10.206, 6.993, 11.356], [10.206, 1.76, 11.355], [5.078, 1.761, 11.356], [5.078, 6.993, 11.356], [1.717, 8.015, 11.649], [1.717, 2.783, 11.649], [6.845, 8.015, 11.649], [6.845, 2.783, 11.649], [3.81, 5.444, 11.893], [3.81, 0.212, 11.893], [8.937, 5.444, 11.893], [8.938, 0.212, 11.893], [5.644, 9.666, 12.475], [5.643, 4.434, 12.475], [0.516, 4.434, 12.476], [0.516, 9.666, 12.475], [2.462, 6.54, 12.818], [7.59, 1.308, 12.818], [7.59, 6.54, 12.818], [2.462, 1.308, 12.818], [6.27, 10.254, 12.948], [1.142, 5.02, 12.948], [6.27, 5.022, 12.947], [1.142, 10.253, 12.948], [2.969, 9.116, 13.117], [2.969, 3.884, 13.116], [8.096, 9.116, 13.116], [8.096, 3.884, 13.116], [3.497, 3.236, 13.594], [8.625, 8.468, 13.594], [3.498, 8.468, 13.594], [8.625, 3.235, 13.594]], "held_atoms": [0, 1, 2, 3, 4, 5, 6, 7, 8, 9, 10, 11, 12, 13, 14, 15, 16, 17, 18, 19, 20, 21, 22, 23, 24, 25, 26, 27, 28, 29, 30, 31, 32, 33, 34, 35], "kicked_atoms": [116], "direction_of_the_kick": [0, 0, 1], "moves_of_over_0.2_Å_by_the_end_of_the_trial_at_6.695_eV": {"H 116": [-1.33, 1.53, 2.68]}}, "run_times": ["r²SCAN relaxation in VASP (120 atoms): 898 s on 32 vCPUs (AMD EPYC).", "single point in VASP (r²SCAN), 7 runs (119 to 120 atoms): 153 to 844 s each on 32 vCPUs (AMD EPYC, Intel Xeon).", "single points of a free atom or molecule in VASP, in several spin states (r²SCAN) (1 atoms): 19 s on 16 vCPUs (Intel Xeon).", "a leg of a r²SCAN trajectory in VASP, 5 runs (120 atoms): 1,179 to 4,700 s each on 32 vCPUs (AMD EPYC).", "PBEsol relaxation in VASP (120 atoms): 616 s on 32 vCPUs (AMD EPYC).", "a leg of a PBEsol trajectory in VASP, 2 runs (120 atoms): 1,667 to 3,327 s each on 32 vCPUs (AMD EPYC).", "single point in VASP (PBEsol) (119 atoms): 290 s on 32 vCPUs (Intel Xeon).", "single points of a free atom or molecule in VASP, in several spin states (PBEsol) (1 atoms): 11 s on 16 vCPUs (Intel Xeon).", "RPBE relaxation in VASP (120 atoms): 816 s on 32 vCPUs (AMD EPYC).", "a leg of a RPBE trajectory in VASP, 3 runs (120 atoms): 1,760 to 2,344 s each on 32 vCPUs (AMD EPYC, Intel Xeon).", "single point in VASP (RPBE), 2 runs (119 atoms): 272 to 321 s each on 32 vCPUs (AMD EPYC).", "single points of a free atom or molecule in VASP, in several spin states (RPBE) (1 atoms): 9 s on 16 vCPUs (Intel Xeon).", "single points in VASP (r²SCAN, r²SCAN+rVV10, PBEsol, RPBE), 2 runs (119 to 120 atoms): 236 to 409 s each on 32 vCPUs (AMD EPYC).", "single points of a free atom or molecule in VASP, in several spin states (r²SCAN, r²SCAN+rVV10, PBEsol, RPBE) (1 atoms): 44 s on 16 vCPUs (Intel Xeon).", "r²SCAN single point in VASP, with Bader's charges by critic2 (120 atoms): 169 s on 32 vCPUs (Intel Xeon).", "single points in VASP (r²SCAN, HSE06), 2 runs (119 to 120 atoms): 1,182 to 1,843 s each on 32 vCPUs (AMD EPYC, Intel Xeon).", "single points of a free atom or molecule in VASP, in several spin states (r²SCAN, HSE06) (1 atoms): 64 s on 16 vCPUs (AMD EPYC)."]}